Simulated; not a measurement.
{"formula": "AlVO4", "space_group": "P-1", "property": "core-level binding energy in X-ray photoemission", "of": {"line": "O 1s"}, "method": {"name": "HSE06 without the valence electrons' spin–orbit coupling, with a core electron taken out of one atom in a supercell of 72 atoms, and the valence electrons relaxed (ΔSCF)", "program": "dft", "known_error": "In our tests without moments, this calculation in HSE06 missed 25 measured lines of B to Ti by 0.45 eV on average, mostly on the low side."}, "notes": ["The hole leaves the supercell charged. The DFT code adds 0.59 eV for its periodic images, with the electrons' permittivity of 3.6 to 3.7 that it gives in r²SCAN.", "Counted from the valence band's top, an energy tells as much of that top as of the atom's charge, and a spectrum that is counted from the Fermi level would lie higher.", "The sites of O are numbered as the structure lists them, and a value without a site is the mean over its atoms.", "The energies are the calculation's own, with no measured line to set their scale. In the supercell, the DFT code's search for a lower state of the electrons was off. Satellites, vibrations and surfaces are left out.", "The remaining notes are on the crystal's structure and ground state.", "In our tests on thirteen oxides of pentavalent V, the gap in r²SCAN was from 13% narrower than the measured one to 30% wider, and more often wider."], "structure": {"cell": {"a": 6.523, "b": 7.744, "c": 9.119, "alpha": 96.2, "beta": 107.21, "gamma": 101.43}, "sites": [["Al", "2i", 0.0372, 0.1926, 0.4924], ["Al", "2i", 0.251, 0.8004, 0.0918], ["Al", "2i", 0.4609, 0.383, 0.7102], ["V", "2i", 0.0029, 0.4963, 0.7553], ["V", "2i", 0.196, 0.1003, 0.8439], ["V", "2i", 0.4832, 0.1997, 0.3751], ["O", "2i", 0.0425, 0.2006, 0.9255], ["O", "2i", 0.0493, 0.0233, 0.6427], ["O", "2i", 0.0493, 0.349, 0.3521], ["O", "2i", 0.1553, 0.3685, 0.6741], ["O", "2i", 0.1594, 0.5977, 0.9319], ["O", "2i", 0.2486, 0.6354, 0.2365], ["O", "2i", 0.2528, 0.7971, 0.5326], ["O", "2i", 0.2578, 0.9351, 0.9343], ["O", "2i", 0.3546, 0.2267, 0.5239], ["O", "2i", 0.3583, 0.0093, 0.2461], ["O", "2i", 0.4563, 0.2428, 0.8612], ["O", "2i", 0.4778, 0.3818, 0.2851]], "relaxed_in": "r²SCAN", "starting_structure": "a calculated one from the Materials Project"}, "values": {"binding_energy_from_the_valence_band_top_eV": 526.87, "binding_energy_from_the_valence_band_top_by_site_eV": {"O1": 526.7, "O2": 527.01, "O3": 526.85, "O4": 527.17, "O5": 526.74, "O6": 526.94, "O7": 526.64, "O8": 526.95, "O9": 527.01, "O10": 526.57, "O11": 527.16, "O12": 526.69}, "counted_from": "the valence band's top"}, "ground_state": {"method": "r²SCAN", "program": "dft", "energy_above_hull_meV_per_atom": 0, "magnetic_order": "none"}, "notes_on_the_results": {"notes": ["The same calculation in plain r²SCAN gives a mean of 528.28 eV. Part of that difference is the core's own, and alike in all of the element's crystals."]}, "run_times": {"this_property": ["HSE06 single point (36 atoms, 12 k-points): 1.7 min on 16 vCPUs (AMD EPYC).", "r²SCAN DFPT permittivity and Born charges with their ground state (36 atoms, 24 k-points): 3.9 min on 16 vCPUs (Intel Xeon).", "pydefect, image-charge correction: 2 s on 4 vCPUs (Intel Xeon).", "HSE06 ΔSCF core-level binding energy from a ground state and a spin-polarised core-hole run, 12 runs (72 atoms, 6 k-points): 20 to 35 min each on 16 vCPUs, summing to 5.2 h.", "r²SCAN single point (36 atoms, 12 k-points): 10 s on 4 vCPUs (AMD EPYC).", "r²SCAN ΔSCF core-level binding energy from a ground state and a spin-polarised core-hole run, 12 runs (72 atoms, 6 k-points): 41 to 49 s each on 16 vCPUs (AMD EPYC), summing to 8.9 min.", "Together these used 87 vCPU-hours."]}}